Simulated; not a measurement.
{"formula": "CsAcZnO3", "space_group": "P2_1/m", "property": "orbital make-up of the electronic states", "method": {"name": "r²SCAN, with Löwdin's projections of the states", "program": "our DFT code", "known_error": "In our tests on 61 crystals, our DFT code and VASP agreed within 0.05 eV on a centre and 1 point on a share nine times in ten, but another choice of orbitals often changes a share by 10 to 60% of itself, and typically moves a centre by 0.1 eV, or by 0.3 for an early metal's d and 0.7 for a metal's p."}, "notes": ["Our DFT code projects the states on free atoms' orbitals, made orthogonal by Löwdin's method, and our own script averages over energy, so counts and shares are approximate.", "A shell's centre is the mean energy of the middle 80% of its filled states, over all its element's atoms, and its marks are the means around their 10% and 90% points. Its count includes its share of the bonds, so a formally empty shell has one too.", "What a shell has below the lowest energy that is counted, as in the 2s bands of N, O and F, is left out, so its count can be short.", "In our tests against measurement (in arXiv:1505.05245 and arXiv:2007.11150), r²SCAN put the d states of Zn and Cd 1.6 to 3.2 eV too high.", "Energies are from the valence-band top, and states are counted down to −12 eV, or −17 for Cs 5p and Zn 3d. A shell may have gaps between its marks, so its centre is a mean and needn't be a level. Weight in a distant band can pull a mark far out, and the centre too.", "The shares of the highest filled and the lowest empty state are means over any states that are degenerate with them. Those within 0.3 eV can differ, since a flatter band nearby can outweigh that state.", "The empty d shell of Cs isn't projected on, so the other atoms' shares take in part of that weight.", "The d shell of Ac is wide enough to take in part of the neighbours' states, so its weight in the filled states can be too high.", "The f shell of Ac is empty in the free atom, so its count is mixed in from other states, and its weight in the filled states depends much on the projection.", "These states are calculated without spin–orbit coupling, which would split Cs 5p.", "The remaining notes are on the crystal's structure and ground state.", "The gap in r²SCAN is typically 20 to 30% too narrow, by our tests.", "With spin–orbit coupling a gap in r²SCAN is usually too narrow, so it needn't be nearer the real one than the gap without."], "caution": "Some of these results are doubtful; see the notes after them.", "structure": {"cell": {"a": 8.325, "b": 3.838, "c": 8.53, "beta": 103.48}, "sites": [["Cs", "2e", 0.2067, 0.25, 0.1798], ["Zn", "2e", 0.61, 0.25, 0.0736], ["Ac", "2e", 0.1691, 0.25, 0.6468], ["O", "2e", 0.4638, 0.25, 0.8604], ["O", "2e", 0.8405, 0.25, 0.1599], ["O", "2e", 0.869, 0.25, 0.5469]], "relaxed_in": "r²SCAN", "starting_structure": "a calculated one from the Alexandria database"}, "values": {"filled_shells": {"Cs 5p": {"electrons_per_atom": 5.9, "centre_eV": -7.6, "lower_mark_eV": -8.1, "upper_mark_eV": -7.0}, "Zn 3d": {"electrons_per_atom": 9.9, "centre_eV": -5.01, "lower_mark_eV": -5.5, "upper_mark_eV": -3.1}, "Ac 6d": {"electrons_per_atom": 1.2, "centre_eV": -1.64, "lower_mark_eV": -4.9, "upper_mark_eV": -0.5}, "Ac 5f": {"electrons_per_atom": 0.5, "centre_eV": -1.21, "lower_mark_eV": -6.1, "upper_mark_eV": -0.3}, "O 2p": {"electrons_per_atom": 5.0, "centre_eV": -1.28, "lower_mark_eV": -4.0, "upper_mark_eV": -0.2}}, "shares_within_0.3_eV_of_the_valence_band_top_percent": {"O 2p": 83, "Zn 3d": 6, "Ac 5f": 3, "Ac 6d": 2, "the rest": 6}, "shares_within_0.3_eV_of_the_conduction_band_bottom_percent": {"Ac 6d": 12, "O 2p": 6, "Ac 5f": 2, "Zn 3d": 1, "the rest": 79}, "shares_of_the_highest_filled_state_percent": {"O 2p": 84, "Zn 3d": 5, "Ac 5f": 4, "Ac 6d": 1, "the rest": 7}, "shares_of_the_lowest_empty_state_percent": {"Ac 6d": 12, "O 2p": 4, "Ac 5f": 1, "Zn 3d": 1, "the rest": 82}}, "ground_state": {"method": "r²SCAN", "program": "our DFT code", "energy_above_hull_meV_per_atom": 51, "magnetic_order": "none"}, "notes_on_the_results": {"notes": ["The highest energy at which Cs 5p holds most of the states is −6.92 eV, and the next band begins 1.30 eV above that.", "The rest of the states lies in shells that aren't named, such as most elements' outer s, or in no orbital, as between the atoms. At the conduction-band bottom it is so large that the named shells are a poor description. Most metals' empty p shells aren't projected on, so their neighbours' counts and shares take in part of that weight."]}, "run_times": {"this_property": ["Our DFT code, r²SCAN single point with density of states (12 atoms, 63 k-points, 735-point k-mesh for the density of states): 33 s on 16 vCPUs (Intel Xeon)."]}}